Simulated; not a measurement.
{"material": "HfSe₂ on PbI₂", "family": "stacked monolayers of unlike semiconductors", "design": {"first": "PbI2", "second": "HfSe2"}, "what": "The band offsets of one monolayer on another. The barrier for an electron is the second sheet's conduction edge less the first's, and for a hole the first's valence edge less the second's. Where a sheet's two faces are of different elements, the one named last faces the other sheet. A polar sheet's free structure may be given either way up. No sheet's stability was tested. Structures are Cartesian, in Å.", "method": "The programs are VASP 6.6.1 (our patched build r9) and our DFT code, both without spin polarisation. Each free sheet is relaxed in r²SCAN+rVV10 in VASP, within its structure type, after a rough relaxation in PBEsol. Its band edges against the vacuum are from HSE06 in VASP, plus a shift by spin–orbit coupling. Its r²SCAN edges, which are given for comparison, are also VASP's, without the coupling. For PbI₂, the spin–orbit shift is the difference between HSE06's bands with and without the coupling, in our DFT code. That sheet's bands are then interpolated onto a finer k-mesh, with the help of r²SCAN's bands with the coupling, also from our DFT code. For HfSe₂, the spin–orbit shift is from r²SCAN in VASP. A slightly strained common cell gives the spacing, the binding and the dipole that joining makes, which is added to the offsets. The stack is relaxed in r²SCAN+rVV10 in VASP, with no dipole correction, and then in our DFT code, with a dipole correction, to forces of 0.03 eV/Å. Its binding and dipole are from single points in r²SCAN+rVV10 in our DFT code, with a dipole correction and without spin–orbit coupling. The common cell stands for a twisted or incommensurate stack, on which the spacing and binding depend. The sheets' mixing of states and screening of each other are left out, as are excitons, and an alloy is one ordered cell. The check against measurements used only VASP, with spin–orbit shifts from r²SCAN, so the steps in our DFT code are untested against measurement.", "check_against_measurements": {"summary": "No barrier for electrons was scored against a measurement in this family. Five between dichalcogenides of Mo, W or Pt were missed by 0.07 eV on average (Baranowski 2017, Li 2021, Catanzaro 2023, Zhao 2024, Zhang 2025). The one that was found for another sheet, from MoS₂ into BN, is converted from two measurements for holes that disagree (Xing 2020, Huberich 2026), and the calculation is 1.3 eV under their mean. The barrier for holes failed its check, mostly through doubtful measurements that it missed by up to 2.8 eV, as from WSe₂ into SnS₂ (Zribi 2019). It was 0.4 to 0.5 eV too small into BN from three dichalcogenides (Ulstrup 2019, Sushko 2020, Magorrian 2022), and 0.4 too large from MoSe₂ into PbI₂ (Xiao 2020). From WS₂ into GaS it is 0.97 eV, against 0.58 for stoichiometric GaS and 0.92 for a sulphur-poor film (Lu 2021). The least change below is a guess from those misses. No binding energy was checked.", "properties": {"barrier for electrons": {"bar": "unchecked", "least_change_taken_as_resolved": "0.6 eV"}}, "failed": {"barrier for holes": "an error in a change of 1.12 eV, against a bar of 0.35 and 1.07 for predicting no change, mostly through three doubtful measurements among nine"}}, "caution": "Some of these results are doubtful; see the notes after them.", "first": {"name": "PbI2", "formula": "PbI2", "structure_type": "octahedra, like CdI₂", "edges_against_the_facing_vacuum_eV": {"r2SCAN": {"valence": -6.648, "conduction": -3.652}, "HSE06": {"valence": -6.923, "conduction": -3.611}, "HSE06_with_spin_orbit_shift": {"valence": -6.747, "conduction": -4.297}}, "edges_in_this_cell's_zone": ["0.29 Å⁻¹ from Γ", "Γ"], "gap_eV": 2.45, "least_direct_gap_eV": 2.702, "vacuum_rise_from_far_to_facing_side_eV": 0.0, "before_relaxing": {"symbols": ["I", "Pb", "I"], "cell": [[4.4902, 0.0, 0.0], [-2.2451, 3.888627, 0.0], [0.0, 0.0, 17.543427]], "positions": [[0.0, 2.592418, 7.0], [0.0, 0.0, 8.771713], [2.2451, 1.296209, 10.543427]]}, "relaxed": {"symbols": ["I", "Pb", "I"], "cell": [[4.564774, 0.0, 0.0], [-2.282387, 3.95321, 0.0], [0.0, 0.0, 17.767776]], "positions": [[-0.0, 2.635473, 7.0], [-0.0, 0.0, 8.883888], [2.282387, 1.317737, 10.767776]]}}, "second": {"name": "HfSe2", "formula": "HfSe2", "structure_type": "octahedra, like CdI₂", "edges_against_the_facing_vacuum_eV": {"r2SCAN": {"valence": -5.887, "conduction": -4.928}, "HSE06": {"valence": -6.115, "conduction": -4.794}, "HSE06_with_spin_orbit_shift": {"valence": -5.924, "conduction": -4.792}}, "edges_in_this_cell's_zone": ["Γ", "M"], "gap_eV": 1.132, "least_direct_gap_eV": 2.052, "vacuum_rise_from_far_to_facing_side_eV": -0.0, "before_relaxing": {"symbols": ["Se", "Hf", "Se"], "cell": [[3.861, 0.0, 0.0], [-1.9305, 3.343724, 0.0], [0.0, 0.0, 17.046895]], "positions": [[-0.0, 2.229149, 7.0], [0.0, 0.0, 8.523448], [1.9305, 1.114575, 10.046895]]}, "relaxed": {"symbols": ["Se", "Hf", "Se"], "cell": [[3.752469, 0.0, 0.0], [-1.876235, 3.249734, 0.0], [0.0, 0.0, 17.114778]], "positions": [[-0.0, 2.166489, 7.0], [-0.0, 0.0, 8.557389], [1.876235, 1.083245, 10.114778]]}}, "alignment": "type I, with both carriers lowest in HfSe₂", "barriers_from_first_into_second_eV": {"electron": -0.428, "hole": -0.889}, "stack": {"principal_strains": [[-0.006, -0.006], [0.0061, 0.0061]], "spacing_A": 3.555, "rigid_binding_meV_per_A2": 10.74, "rise_of_second_sheet_by_the_dipole_eV": 0.067, "before_relaxing": {"symbols": ["I", "Pb", "I", "I", "Pb", "I", "I", "Pb", "I", "I", "Pb", "I", "I", "Pb", "I", "I", "Pb", "I", "I", "Pb", "I", "I", "Pb", "I", "I", "Pb", "I", "Se", "Hf", "Se", "Se", "Hf", "Se", "Se", "Hf", "Se", "Se", "Hf", "Se", "Se", "Hf", "Se", "Se", "Hf", "Se", "Se", "Hf", "Se", "Se", "Hf", "Se", "Se", "Hf", "Se", "Se", "Hf", "Se", "Se", "Hf", "Se", "Se", "Hf", "Se", "Se", "Hf", "Se"], "cell": [[13.612269, 0.0, 0.0], [-6.806135, 11.788572, 0.0], [0.0, 0.0, 24.356554]], "positions": [[-0.0, 2.619682, 7.0], [0.0, 0.0, 8.883888], [2.268712, 1.309842, 10.767776], [-2.268712, 6.549206, 7.0], [-2.268712, 3.929524, 8.883888], [-0.0, 5.239366, 10.767776], [-4.537423, 10.47873, 7.0], [-4.537423, 7.859048, 8.883888], [-2.268712, 9.16889, 10.767776], [4.537423, 2.619682, 7.0], [4.537423, 0.0, 8.883888], [6.806135, 1.309842, 10.767776], [2.268711, 6.549206, 7.0], [2.268711, 3.929524, 8.883888], [4.537423, 5.239366, 10.767776], [-0.0, 10.47873, 7.0], [-0.0, 7.859048, 8.883888], [2.268711, 9.16889, 10.767776], [9.074846, 2.619682, 7.0], [9.074846, 0.0, 8.883888], [11.343558, 1.309842, 10.767776], [6.806134, 6.549206, 7.0], [6.806135, 3.929524, 8.883888], [9.074846, 5.239366, 10.767776], [4.537423, 10.47873, 7.0], [4.537423, 7.859048, 8.883888], [6.806134, 9.16889, 10.767776], [7.639683, 6.215422, 17.356554], [8.163232, 8.331319, 15.799165], [6.069036, 7.726777, 14.241776], [8.686781, 2.588169, 17.356554], [9.21033, 4.704066, 15.799165], [7.116134, 4.099524, 14.241776], [2.927744, 10.749488, 17.356554], [10.257428, 1.076813, 15.799165], [8.163232, 0.472271, 14.241776], [3.974841, 7.122235, 17.356554], [4.49839, 9.238132, 15.799165], [2.404194, 8.63359, 14.241776], [5.021939, 3.494982, 17.356554], [5.545488, 5.610879, 15.799165], [3.451292, 5.006337, 14.241776], [-0.737098, 11.656301, 17.356554], [6.592586, 1.983626, 15.799165], [4.49839, 1.379084, 14.241776], [0.31, 8.029048, 17.356554], [0.833549, 10.144945, 15.799165], [-1.260647, 9.540403, 14.241776], [1.357097, 4.401795, 17.356554], [1.880646, 6.517693, 15.799165], [-0.21355, 5.91315, 14.241776], [2.404195, 0.774543, 17.356554], [2.927744, 2.89044, 15.799165], [0.833548, 2.285897, 14.241776], [-3.354842, 8.935862, 17.356554], [-2.831293, 11.051759, 15.799165], [-4.925489, 10.447216, 14.241776], [-2.307745, 5.308609, 17.356554], [-1.784196, 7.424506, 15.799165], [9.733878, 6.819963, 14.241776], [12.351623, 1.681356, 17.356554], [-0.737098, 3.797253, 15.799165], [10.780976, 3.192711, 14.241776], [6.592585, 9.842675, 17.356554], [0.31, 0.17, 15.799165], [5.021938, 11.35403, 14.241776]]}, "relaxed": {"symbols": ["I", "Pb", "I", "I", "Pb", "I", "I", "Pb", "I", "I", "Pb", "I", "I", "Pb", "I", "I", "Pb", "I", "I", "Pb", "I", "I", "Pb", "I", "I", "Pb", "I", "Se", "Hf", "Se", "Se", "Hf", "Se", "Se", "Hf", "Se", "Se", "Hf", "Se", "Se", "Hf", "Se", "Se", "Hf", "Se", "Se", "Hf", "Se", "Se", "Hf", "Se", "Se", "Hf", "Se", "Se", "Hf", "Se", "Se", "Hf", "Se", "Se", "Hf", "Se", "Se", "Hf", "Se"], "cell": [[13.612269, 0.0, 0.0], [-6.806135, 11.788572, 0.0], [0.0, 0.0, 24.505883]], "positions": [[0.039083, 2.538517, 7.049451], [0.011216, -0.072533, 8.966651], [2.298293, 1.210116, 10.867103], [-2.276643, 6.470466, 7.029605], [11.352104, 3.837315, 8.917594], [0.027067, 5.112383, 10.807296], [-4.547438, 10.389834, 7.056518], [-4.549632, 7.759642, 8.932511], [-2.298304, 9.038826, 10.826237], [4.554722, 2.495573, 7.034124], [4.537863, -0.100626, 8.950827], [6.79831, 1.238244, 10.825408], [2.28237, 6.449323, 7.05372], [2.308626, 3.826973, 8.946579], [4.604641, 5.168388, 10.81488], [0.002195, 10.377166, 7.040631], [-0.003187, 7.75944, 8.923914], [2.26238, 9.115035, 10.78265], [9.09922, 2.54374, 6.994352], [9.074767, -0.061754, 8.910593], [11.333013, 1.244972, 10.837441], [6.793367, 6.463649, 7.012517], [6.829121, 3.839809, 8.906619], [9.084757, 5.129188, 10.831147], [4.560047, 10.419123, 7.043911], [4.557822, 7.787884, 8.922733], [6.814808, 9.104207, 10.844705], [7.641038, 6.275553, 17.455805], [8.15627, 8.391703, 15.90182], [6.04302, 7.78105, 14.382657], [8.680647, 2.65534, 17.449589], [9.201727, 4.76683, 15.896027], [7.098215, 4.163036, 14.352523], [2.937619, 10.829187, 17.498419], [10.254974, 1.137773, 15.912589], [8.164006, 0.508117, 14.382103], [3.989236, 7.175258, 17.512618], [4.494942, 9.294018, 15.957307], [2.392361, 8.67993, 14.446096], [5.017506, 3.542836, 17.464533], [5.5359, 5.665459, 15.930134], [3.418375, 5.083685, 14.40724], [-0.756923, 11.737453, 17.477464], [6.588384, 2.043911, 15.903245], [4.489622, 1.443177, 14.354939], [0.289672, 8.096661, 17.528814], [0.832784, 10.208265, 15.97652], [-1.239867, 9.599093, 14.405397], [1.343264, 4.433962, 17.498314], [1.870641, 6.577067, 15.999539], [-0.20928, 5.996371, 14.424347], [2.391114, 0.829494, 17.454157], [2.916907, 2.949278, 15.917652], [0.819017, 2.361185, 14.360492], [-3.378296, 9.011262, 17.47046], [-2.836055, 11.115982, 15.907571], [-4.925439, 10.506521, 14.34411], [-2.332674, 5.361339, 17.47441], [-1.792878, 7.492019, 15.955879], [-3.86744, 6.893865, 14.364651], [12.349755, 1.734045, 17.458649], [-0.748638, 3.861207, 15.928306], [10.78179, 3.256472, 14.356909], [6.606591, 9.911318, 17.465545], [0.303693, 0.22979, 15.891814], [5.007984, 11.39132, 14.370194]]}}, "notes_on_the_results": {"warnings": ["One barrier is too near zero for this method to settle the type of alignment."]}, "run_times": ["HSE06 bands of a free sheet in our DFT code, on 12×12 k-points (3 atoms): 80 s on 16 vCPUs (Intel Xeon).", "HSE06 bands of a free sheet with spin–orbit coupling in our DFT code, on 12×12 k-points (3 atoms): 552 s on 16 vCPUs (Intel Xeon).", "r²SCAN bands of a free sheet with spin–orbit coupling in our DFT code, on 24×24 k-points (3 atoms): 36 s on 16 vCPUs (Intel Xeon).", "relaxation in r²SCAN+rVV10, in our DFT code (66 atoms): 84 s on 16 vCPUs (AMD EPYC).", "single point in r²SCAN+rVV10, in our DFT code, 2 runs (39 to 66 atoms): 34 to 71 s each on 16 vCPUs (AMD EPYC).", "single point in r²SCAN+rVV10, in our DFT code (27 atoms): 38 s on 8 vCPUs (Intel Xeon)."]}